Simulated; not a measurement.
{"material": "amorphous MgSiO₃ on Ge₇Sn", "family": "amorphous insulators on silicon, germanium and other cubic channels", "design": {"channel": "Ge7Sn", "host": "Mg", "guest": "Si", "share": 0.5, "nitrogen": 0}, "what": "one cell of amorphous MgSiO₃", "formula": "Mg24O72Si24", "method": "Quenched from the melt with the learned potential PET-MAD, which also gave the vibrations, and relaxed with its cell in r²SCAN (our DFT code). The gap with vibrations is from one snapshot, so its difference from the gap at rest is noisy. A gap is at Γ. It passes over one filled level for every 20 anions, and up to as many empty ones that are spread over fewer than ten atoms. The optical permittivity is from r²SCAN in VASP.", "check_against_measurements": {"summary": "This method failed its check, against internal photoemission from one group on 12 channels and photoemission from seven groups on silicon. Between channels, a change in the insulator's conduction edge over the channel's valence edge was 0.68 eV off (root mean square), where 0.5 was allowed and predicting no change gives 0.70. A change of insulator was 0.69 eV off for electrons, against 0.64, and 0.87 for holes, against 0.92. Without silica, both were about twice as far off as predicting no change. Against internal photoemission, the conduction edges of insulators other than silica lay 0.5 eV too low on silicon, on average, and 0.5 eV too high on germanium. Barriers for holes were 0.7 eV too high on average, and Al₂O₃'s and HfO₂'s on silicon 0.9 to 2.3 eV too high. Nine of the alloy channels weren't compared, SiGe among them. The channel's gap, which the barrier for electrons subtracts, is unchecked, as are the density, the permittivity and the bonds.", "properties": {}}, "caveats": ["By our own rule, a cell is partly crystallised if its cations' strongest Bragg peak is over half a perfect crystal's. Glassy ones have 0.15 to 0.4 of it, and some lie between.", "The hybrid's gaps of these glasses can miss those of real films by about 2 eV either way. Silica's is 9.9 eV against a measured 8.9 (Afanas'ev and Stesmans, 2000)."], "quench_ps": 14.1, "partly_crystallised": false, "density_g_cm3": 2.68, "optical_permittivity_zz": 2.46, "gap_ev": {"r2scan": 4.745, "hse06": 5.847, "dielectric_dependent_pbe0": 8.181, "dielectric_dependent_pbe0_with_vibrations": 7.936}, "cations": {"Mg": {"anions_around": 4.625, "median_bond_angstrom": 2.004}, "Si": {"anions_around": 4.0, "median_bond_angstrom": 1.628}}, "largest_force_left_ev_angstrom": 0.036, "structure_from_learned_potential": {"lattice_angstrom": [[11.413, 0.0, 0.0], [0.0, 11.413, 0.0], [0.0, 0.0, 11.413]], "sites_fractional": [["O", 0.6666, 0.705, 0.8612], ["O", 0.7689, 0.9261, 0.2006], ["O", 0.1639, 0.7729, 0.9506], ["O", 0.7525, 0.3223, 0.9954], ["Mg", 0.6744, 0.3217, 0.289], ["O", 0.337, 0.4184, 0.8334], ["Mg", 0.9196, 0.4963, 0.7116], ["O", 0.9594, 0.3389, 0.6657], ["Mg", 0.4556, 0.075, 0.9713], ["O", 0.3454, 0.2118, 0.9153], ["O", 0.4664, 0.667, 0.3129], ["O", 0.6518, 0.8361, 0.3819], ["Si", 0.4542, 0.4667, 0.7662], ["O", 0.288, 0.9551, 0.6274], ["Mg", 0.807, 0.0884, 0.2174], ["O", 0.5152, 0.2502, 0.3251], ["Mg", 0.5915, 0.6043, 0.9782], ["Mg", 0.4794, 0.8235, 0.4169], ["Mg", 0.5501, 0.0923, 0.3869], ["Mg", 0.1212, 0.244, 0.233], ["Si", 0.9332, 0.4363, 0.3344], ["O", 0.826, 0.4079, 0.2495], ["Si", 0.744, 0.1127, 0.5111], ["Si", 0.134, 0.6091, 0.2791], ["O", 0.0183, 0.8747, 0.8005], ["Mg", 0.8627, 0.9679, 0.7236], ["Si", 0.6953, 0.1991, 0.0274], ["O", 0.0702, 0.9802, 0.0077], ["Mg", 0.5252, 0.2981, 0.5223], ["O", 0.8196, 0.462, 0.8397], ["O", 0.7406, 0.2436, 0.7408], ["Si", 0.4197, 0.2549, 0.2185], ["O", 0.3802, 0.834, 0.1814], ["O", 0.8169, 0.8566, 0.9834], ["O", 0.4339, 0.5931, 0.7089], ["O", 0.6765, 0.3665, 0.4654], ["Si", 0.874, 0.226, 0.6933], ["Mg", 0.6799, 0.4008, 0.7599], ["O", 0.7274, 0.1116, 0.3713], ["O", 0.9578, 0.416, 0.0218], ["O", 0.6061, 0.4886, 0.2489], ["O", 0.8599, 0.796, 0.6513], ["Si", 0.121, 0.9002, 0.9014], ["Si", 0.7225, 0.9584, 0.9565], ["O", 0.1769, 0.9253, 0.4151], ["O", 0.3803, 0.2002, 0.5299], ["O", 0.2443, 0.5227, 0.3152], ["O", 0.774, 0.9921, 0.5745], ["O", 0.6828, 0.2009, 0.1662], ["O", 0.1404, 0.5414, 0.9585], ["O", 0.5831, 0.9413, 0.9844], ["Mg", 0.4695, 0.3263, 0.9643], ["Si", 0.988, 0.758, 0.711], ["O", 0.6106, 0.1443, 0.5582], ["O", 0.1254, 0.723, 0.359], ["O", 0.5814, 0.7716, 0.6469], ["O", 0.2987, 0.2999, 0.3007], ["O", 0.7588, 0.5518, 0.0335], ["O", 0.2361, 0.2571, 0.7065], ["Si", 0.7027, 0.8128, 0.2507], ["Si", 0.1059, 0.6654, 0.0214], ["Mg", 0.2176, 0.8119, 0.5463], ["Si", 0.3053, 0.4159, 0.3879], ["O", 0.7118, 0.9726, 0.8104], ["Si", 0.5387, 0.5488, 0.3549], ["O", 0.9767, 0.119, 0.1828], ["Mg", 0.7573, 0.5587, 0.2025], ["O", 0.2444, 0.389, 0.5123], ["O", 0.0954, 0.7345, 0.6284], ["O", 0.4392, 0.62, 0.0799], ["O", 0.7492, 0.5239, 0.6389], ["O", 0.3973, 0.8085, 0.7684], ["O", 0.02, 0.3276, 0.3588], ["O", 0.7765, 0.0836, 0.0044], ["Si", 0.0729, 0.0222, 0.1459], ["O", 0.8047, 0.7133, 0.2453], ["Mg", 0.6161, 0.1112, 0.742], ["Mg", 0.5722, 0.8543, 0.8232], ["Mg", 0.3415, 0.9904, 0.2282], ["Si", 0.3439, 0.9456, 0.7543], ["O", 0.8715, 0.4941, 0.4537], ["O", 0.9712, 0.6892, 0.0461], ["O", 0.4396, 0.4598, 0.4148], ["Mg", 0.7217, 0.6888, 0.7002], ["Si", 0.7345, 0.4887, 0.5012], ["O", 0.1787, 0.642, 0.1469], ["Mg", 0.0122, 0.257, 0.5127], ["O", 0.46, 0.0206, 0.7906], ["Mg", 0.309, 0.4981, 0.1213], ["O", 0.4251, 0.3631, 0.1247], ["O", 0.4183, 0.1296, 0.1519], ["O", 0.9434, 0.6488, 0.7906], ["Mg", 0.8002, 0.8517, 0.488], ["Si", 0.0684, 0.8589, 0.3551], ["O", 0.3785, 0.7451, 0.5381], ["Mg", 0.8989, 0.8204, 0.1358], ["O", 0.1651, 0.3782, 0.1194], ["O", 0.1931, 0.0774, 0.1939], ["Si", 0.826, 0.4381, 0.9758], ["O", 0.5483, 0.4651, 0.8776], ["O", 0.8522, 0.2003, 0.5451], ["Si", 0.0969, 0.4102, 0.0008], ["O", 0.4211, 0.9845, 0.3839], ["Si", 0.2609, 0.2928, 0.8393], ["O", 0.1342, 0.3223, 0.8963], ["O", 0.012, 0.5411, 0.2776], ["O", 0.0487, 0.8922, 0.2118], ["Mg", 0.2862, 0.0444, 0.4815], ["O", 0.5794, 0.1944, 0.9445], ["Si", 0.2571, 0.2541, 0.5679], ["Mg", 0.8323, 0.6916, 0.9309], ["O", 0.5177, 0.378, 0.6772], ["O", 0.2404, 0.9614, 0.8532], ["O", 0.1587, 0.1733, 0.5075], ["Si", 0.4634, 0.7247, 0.1736], ["O", 0.9447, 0.867, 0.4122], ["O", 0.639, 0.5876, 0.4512], ["O", 0.6034, 0.7563, 0.1589], ["O", 0.9379, 0.1158, 0.7455], ["Si", 0.4483, 0.7256, 0.6589]]}, "structure_after_r2scan": {"lattice_angstrom": [[10.902, 0.294, 0.158], [0.294, 11.634, -0.031], [0.158, -0.031, 11.782]], "sites_fractional": [["O", 0.6713, 0.7037, 0.8595], ["O", 0.7632, 0.9164, 0.2064], ["O", 0.1925, 0.7498, 0.9552], ["O", 0.7854, 0.3099, 0.9961], ["Mg", 0.6706, 0.3312, 0.2796], ["O", 0.3109, 0.4585, 0.7603], ["Mg", 0.9751, 0.4573, 0.764], ["O", 0.9564, 0.324, 0.6602], ["Mg", 0.4612, 0.0893, 0.9673], ["O", 0.3429, 0.2682, 0.887], ["O", 0.4461, 0.6639, 0.3159], ["O", 0.6416, 0.8289, 0.387], ["Si", 0.454, 0.4903, 0.7544], ["O", 0.2805, 0.9649, 0.6377], ["Mg", 0.7922, 0.0742, 0.2343], ["O", 0.5129, 0.2531, 0.3049], ["Mg", 0.5775, 0.612, 0.9649], ["Mg", 0.4588, 0.8417, 0.3935], ["Mg", 0.5137, 0.1252, 0.4163], ["Mg", 0.0975, 0.2201, 0.2157], ["Si", 0.9296, 0.4362, 0.3097], ["O", 0.8174, 0.4216, 0.2295], ["Si", 0.7369, 0.1079, 0.515], ["Si", 0.1275, 0.6106, 0.2809], ["O", 0.0281, 0.8518, 0.8248], ["Mg", 0.8731, 0.9567, 0.7247], ["Si", 0.7105, 0.2001, 0.0336], ["O", 0.0783, 0.9423, 0.0331], ["Mg", 0.5287, 0.324, 0.5346], ["O", 0.8088, 0.455, 0.8344], ["O", 0.7512, 0.2242, 0.7387], ["Si", 0.4138, 0.2628, 0.2056], ["O", 0.4032, 0.8483, 0.2149], ["O", 0.8142, 0.8492, 0.9911], ["O", 0.4665, 0.6132, 0.6942], ["O", 0.6828, 0.3685, 0.4572], ["Si", 0.8888, 0.2025, 0.6831], ["Mg", 0.7096, 0.3875, 0.7228], ["O", 0.711, 0.0951, 0.3834], ["O", 0.9582, 0.4562, 0.9997], ["O", 0.588, 0.4899, 0.2485], ["O", 0.8765, 0.7915, 0.6723], ["Si", 0.1345, 0.8769, 0.9176], ["Si", 0.7248, 0.9584, 0.9616], ["O", 0.1514, 0.9011, 0.4432], ["O", 0.385, 0.2325, 0.5119], ["O", 0.2473, 0.5217, 0.3029], ["O", 0.7498, 0.996, 0.5968], ["O", 0.7003, 0.2056, 0.1685], ["O", 0.1797, 0.5254, 0.0126], ["O", 0.5772, 0.9466, 0.9854], ["Mg", 0.4725, 0.3409, 0.9616], ["Si", 0.0037, 0.7418, 0.7315], ["O", 0.6044, 0.1647, 0.5652], ["O", 0.0948, 0.7047, 0.3757], ["O", 0.626, 0.7705, 0.6327], ["O", 0.288, 0.3029, 0.2894], ["O", 0.7378, 0.5474, 0.0271], ["O", 0.2262, 0.2682, 0.6874], ["Si", 0.7127, 0.8049, 0.2669], ["Si", 0.1246, 0.6605, 0.0375], ["Mg", 0.2249, 0.8115, 0.57], ["Si", 0.2945, 0.4113, 0.3791], ["O", 0.7204, 0.9692, 0.8201], ["Si", 0.5239, 0.548, 0.3585], ["O", 0.9652, 0.0956, 0.1884], ["Mg", 0.7363, 0.5725, 0.1925], ["O", 0.2098, 0.3909, 0.4921], ["O", 0.1231, 0.7185, 0.6558], ["O", 0.4391, 0.6424, 0.0842], ["O", 0.7542, 0.5192, 0.6229], ["O", 0.4279, 0.8257, 0.7523], ["O", 0.006, 0.3171, 0.3353], ["O", 0.7817, 0.076, 0.007], ["Si", 0.0707, 0.9961, 0.165], ["O", 0.8231, 0.7062, 0.2496], ["Mg", 0.6268, 0.0984, 0.7284], ["Mg", 0.5873, 0.8542, 0.8298], ["Mg", 0.3583, 0.0091, 0.2275], ["Si", 0.3478, 0.9545, 0.756], ["O", 0.8761, 0.4922, 0.4319], ["O", 0.9813, 0.6869, 0.0425], ["O", 0.4284, 0.4573, 0.4208], ["Mg", 0.7514, 0.6659, 0.7108], ["Si", 0.7377, 0.4904, 0.4905], ["O", 0.1823, 0.669, 0.1653], ["Mg", 0.9986, 0.2745, 0.4935], ["O", 0.4558, 0.0381, 0.7926], ["Mg", 0.3274, 0.5203, 0.127], ["O", 0.4198, 0.3716, 0.1184], ["O", 0.4078, 0.1426, 0.1355], ["O", 0.9521, 0.63, 0.7985], ["Mg", 0.758, 0.8429, 0.5213], ["Si", 0.0409, 0.842, 0.3792], ["O", 0.4006, 0.7672, 0.5355], ["Mg", 0.9024, 0.8153, 0.1349], ["O", 0.1338, 0.3137, 0.0864], ["O", 0.1898, 0.0567, 0.2063], ["Si", 0.8169, 0.4384, 0.969], ["O", 0.5053, 0.4866, 0.8836], ["O", 0.8599, 0.18, 0.54], ["Si", 0.0983, 0.4067, 0.9975], ["O", 0.3998, 0.0067, 0.3901], ["Si", 0.2571, 0.3359, 0.8011], ["O", 0.1199, 0.3766, 0.8594], ["O", 0.0203, 0.5281, 0.2527], ["O", 0.0388, 0.8789, 0.239], ["Mg", 0.2471, 0.0312, 0.4843], ["O", 0.5851, 0.2071, 0.9616], ["Si", 0.2471, 0.2631, 0.552], ["Mg", 0.8364, 0.6889, 0.9375], ["O", 0.5356, 0.3935, 0.6836], ["O", 0.248, 0.9469, 0.864], ["O", 0.152, 0.1771, 0.5003], ["Si", 0.4692, 0.7265, 0.188], ["O", 0.9082, 0.8595, 0.4323], ["O", 0.6298, 0.5845, 0.445], ["O", 0.6178, 0.7362, 0.1787], ["O", 0.9618, 0.0936, 0.7291], ["Si", 0.4832, 0.7407, 0.6439]]}, "run_times": ["r²SCAN and HSE06 on the channel's crystal in our DFT code (8 atoms): 55 s on 16 vCPUs (Intel Xeon).", "melt, quench and vibrations of the glass with PET-MAD, 6 runs (120 atoms): 3,242 to 4,259 s each on 4 vCPUs (AMD EPYC).", "r²SCAN relaxation of the glass in our DFT code, 6 runs (120 atoms): 161 to 710 s each on 16 vCPUs (Intel Xeon).", "levels of the glass in our DFT code, once with HSE06 and twice with dielectric-dependent PBE0, 6 runs (120 atoms): 285 to 844 s each on 16 vCPUs (AMD EPYC, Intel Xeon).", "melt and quench of the insulator on the channel with PET-MAD, 10 runs (259 atoms): 1,016 to 1,656 s each on 16 vCPUs (AMD EPYC).", "r²SCAN relaxation of the stack in our DFT code, 10 runs (259 atoms): 258 to 448 s each on 16 vCPUs (AMD EPYC, Intel Xeon)."]}